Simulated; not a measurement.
{"formula": "ZnAl2TeSe3", "space_group": "P1", "property": "Seebeck coefficient against doping and temperature", "of": {"carriers": "holes"}, "method": {"name": "Boltzmann equation at a constant relaxation time, on HSE06's bands with spin–orbit coupling, as our own script fitted them to its levels and r²SCAN's", "program": "The DFT code and BoltzTraP2 26.3.1", "known_error": "In our only tests with gaps over 1 eV in r²SCAN, on three oxides and TiCoSb, whose gaps reach 2.2 eV, it fell short of all 14 measured coefficients, typically by a third."}, "notes": ["BoltzTraP2 interpolated the bands from 684 k-points that symmetry leaves distinct, and misses further points near the edges by about 1 meV.", "Each mass is that of one parabolic band with as many holes and the same conductivity or Seebeck coefficient.", "The values without an axis are for grains of all orientations side by side. In so low a symmetry the axes are the conductivity's principal ones, which are found anew at each doping and temperature.", "While one sign of carrier conducts, the coefficient depends on how the relaxation time changes with energy, and not on its length. The second set of values has scattering in proportion to the density of states, which in doped crystals missed measurements by more, nearly always falling short, and sometimes had the wrong sign.", "The highest power factor is sought among the dopings of 10¹⁷ to 10²¹ per cm³ that give the coefficient the carriers' own sign, and leave the Fermi level within 0.5 eV of the gap.", "Doping only moves the Fermi level in the static crystal's bands, which is crude at 10²¹ per cm³. Phonon drag and polarons are left out, and whether the crystal can be so doped or so heated isn't calculated.", "The remaining notes are on the crystal's structure and ground state.", "The gap in r²SCAN+rVV10 is typically 20 to 30% too narrow, by our tests."], "values": {"net_doping_per_cm3": [1e+18, 1e+19, 1e+20, 1e+21], "seebeck_coefficient_microvolt_per_K": {"300 K": [536, 345, 189, 64], "600 K": [671, 474, 283, 114], "900 K": [726, 528, 331, 146]}, "seebeck_coefficient_with_scattering_by_density_of_states_microvolt_per_K": {"300 K": [404, 214, 70, 35], "600 K": [552, 356, 176, 62], "900 K": [633, 435, 244, 90]}, "seebeck_coefficient_by_axis_microvolt_per_K": {"best conducting": {"300 K": [534, 343, 186, 60], "600 K": [666, 469, 278, 107], "900 K": [717, 519, 323, 135]}, "second": {"300 K": [559, 367, 206, 70], "600 K": [687, 489, 297, 125], "900 K": [741, 543, 346, 161]}, "third": {"300 K": [498, 309, 168, 101], "600 K": [691, 495, 312, 165], "900 K": [775, 577, 383, 202]}}, "conductivity_over_relaxation_time_1e18_per_ohm_m_s": {"300 K": [0.042, 0.41, 3.6, 27], "600 K": [0.031, 0.31, 3.0, 24], "900 K": [0.025, 0.25, 2.5, 21]}, "conductivity_over_relaxation_time_by_axis_1e18_per_ohm_m_s": {"best conducting": {"300 K": [0.098, 0.96, 8.4, 61], "600 K": [0.071, 0.7, 6.8, 54], "900 K": [0.056, 0.56, 5.5, 45]}, "second": {"300 K": [0.02, 0.2, 1.9, 16], "600 K": [0.017, 0.17, 1.7, 15], "900 K": [0.015, 0.15, 1.5, 13]}, "third": {"300 K": [0.0075, 0.071, 0.52, 4.2], "600 K": [0.005, 0.049, 0.47, 4.7], "900 K": [0.0048, 0.048, 0.48, 4.9]}}, "fermi_level_below_the_valence_band_top_eV": {"300 K": [-0.08, -0.02, 0.05, 0.18], "600 K": [-0.25, -0.13, -0.01, 0.16], "900 K": [-0.45, -0.27, -0.09, 0.13]}, "conductivity_mass_in_electron_masses": {"300 K": [0.67, 0.69, 0.78, 1.0], "600 K": [0.91, 0.92, 0.95, 1.2], "900 K": [1.1, 1.1, 1.1, 1.3]}, "seebeck_mass_in_electron_masses": {"300 K": [1.4, 1.5, 1.9, 2.2], "600 K": [2.0, 2.0, 2.1, 2.1], "900 K": [2.0, 2.0, 2.0, 2.0]}, "highest_power_factor_over_relaxation_time_1e10_W_per_m_K2_s": {"300 K": 16, "600 K": 35, "900 K": 47}, "doping_at_that_power_factor_per_cm3": {"300 K": 3e+20, "600 K": 5e+20, "900 K": 7e+20}, "seebeck_coefficient_at_that_power_factor_microvolt_per_K": {"300 K": 126, "600 K": 159, "900 K": 175}, "gap_of_these_bands_eV": 2.71}, "structure": {"cell": {"a": 5.656, "b": 5.677, "c": 6.763, "alpha": 113.44, "beta": 113.76, "gamma": 91.06}, "sites": [["Zn", "1a", 0, 0, 0], ["Al", "1a", 0.2241, 0.7376, 0.4853], ["Al", "1a", 0.4845, 0.5175, 0.0025], ["Te", "1a", 0.618, 0.1393, 0.7199], ["Se", "1a", 0.1069, 0.6142, 0.7402], ["Se", "1a", 0.377, 0.3851, 0.2583], ["Se", "1a", 0.8605, 0.882, 0.2575]], "relaxed_in": "r²SCAN+rVV10", "starting_structure": "a calculated one from the Open Quantum Materials Database"}, "ground_state": {"method": "r²SCAN+rVV10", "program": "dft", "energy_above_hull_meV_per_atom": 14, "magnetic_order": "none"}, "notes_on_the_results": {"notes": ["The bands are r²SCAN's, corrected by a fit to HSE06's own levels at 50 k-points. Near the edges the fit misses a point that is left out of it by about 2 meV, on average.", "The bands have a gap of 2.71 eV, against a gap of 2.34 eV in r²SCAN with spin–orbit coupling.", "Within 0.3 eV of their top, the valence bands have maxima at Γ (one valley), at Γ (one valley, 0.23 eV lower) and at the zone-boundary point k = (0.5, 0.5, −0.5) (one valley, 0.24 eV lower). Here k is in the reciprocal axes of the conventional cell. Valleys with a barrier of under 15 meV between them count as one."]}, "run_times": {"this_property": ["r²SCAN single point (7 atoms, 4×4×4 k-mesh): 10 s on 4 vCPUs (AMD EPYC).", "r²SCAN single point (7 atoms, 294 k-points): 16 s on 16 vCPUs (AMD EPYC).", "r²SCAN single point with band energies (7 atoms, 4×4×4 k-mesh, bands at 203 k-points): 18 s on 16 vCPUs (AMD EPYC).", "r²SCAN single point with band energies (7 atoms, 4×4×4 k-mesh, bands at 15 k-points): 12 s on 4 vCPUs (AMD EPYC).", "r²SCAN+SOC single point with band energies, 7 runs (7 atoms, 4×4×4 k-mesh): from 13 s (bands at 19 k-points) to 71 s (bands at 148 k-points) on 16 vCPUs, summing to 4.8 min.", "Gaussian-process model of a hybrid's correction to the bands, 3 runs: 3 to 4 s each on 4 vCPUs (AMD EPYC), summing to 11 s.", "HSE06+SOC single point with band energies, 2 runs (7 atoms, 36 k-points, light settings): 2.1 min (bands at 18 k-points) and 2.2 min (bands at 13 k-points) on 16 vCPUs.", "BoltzTraP2, band interpolation and Boltzmann transport (7 atoms, 14 bands, 684 irreducible k-points): 18 s on 4 vCPUs (AMD EPYC).", "BoltzTraP2, band interpolation and search for valleys (7 atoms, 14 bands, 684 irreducible k-points): 12 s on 4 vCPUs (AMD EPYC).", "Together these used 2.7 vCPU-hours."]}}